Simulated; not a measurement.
{"material": "amorphous SiO₂/largely crystalline HfO₂ with an oxide layer of 50% Ta and 50% Zr, at 10.9×10¹⁴ cations/cm²", "family": "thinner and thicker dipole layers between amorphous silica and largely crystalline hafnia", "design": {"dopant": "Ta", "codopant": "Zr", "share": 50, "cations": 12}, "added_cations_1e14_per_cm2": {"Ta": 5.44, "Zr": 5.44}, "method": "Learned potentials made this structure. NEP89 quenched the two films, and PET-MAD relaxed them, and then, with every mass set to 25 u, melted the middle of the stack at 5000 K, held it at 3200 K for 4.5 ps, cooled it to 1400 K in 9 ps and then to 100 K, and relaxed it. r²SCAN at 500 eV (PAW, Γ point, dipole correction) then relaxed it for up to 12 steps, towards 0.12 eV/Å. Atoms tagged 0 stayed where the potentials put them, and those tagged 2 moved as one body. The undoped stacks' and crystalline oxides' values were calculated beforehand in the DFT code, with the same PAW files. A threshold shift is the vacuum step of a blank, which is the same stack with a layer of HfO₂, less this stack's. The blank's layer has as many cations as this one. What HSE06 adds to the blank is taken from a blank with eight. No cell was tested for whether bonds still join the silica to the hafnia.", "check_against_measurements": "At this dose the method failed its check. With La, Al and Y, mean shifts from the blank were 0.37 V off, where predicting no shift gives 0.29, though the three came out in the measured order. From the stack with no layer, which wasn't the check's zero, they were 0.20 V off. The measured values were interpolated or scaled from other doses, and the other elements and quantities are unchecked at this one. Measured with Ta alone, in other stacks: about +0.1 V from a cap of unknown dose (Sato et al., VLSI Symposium 2008). No measured shift was compared for Zr.", "limits": "There is no silicon channel, gate metal or fixed charge, and the layer was put at the interface by hand. The potentials have no explicit long-range electrostatics. PET-MAD's energies favour large dipoles more than r²SCAN's do, so it probably exaggerates differences between layers. The slab's free faces can set its gap. The melt's height is fixed by an assumed volume for each oxide, which the added thickness mostly repeats.", "note": "This is one small glass. Its step scatters from glass to glass by 0.6 to 1.2 V, depending on the layer, so only the mean of many is a prediction. A state's shares are as the DFT code divides it among the atoms, and another division would give other shares.", "zero_of_the_shifts": "The blank only adds HfO₂ to HfO₂, which should shift nothing, yet its vacuum step lies 0.41 ± 0.05 V from that of the stack with no layer, for an unknown cause. So the zero of these shifts is unsure by about that much, and those from the blank were mostly more negative than the measured ones. This layer's mean shift is negative from the blank and positive from the stack with no layer, so the calculation doesn't show which way it moves a threshold.", "threshold_shift_of_all_cells_V": {"mean": -0.177, "standard_error": 0.065, "cells": 128, "mean_from_the_stack_with_no_layer": 0.232}, "r2SCAN": {"vacuum_step_hafnia_less_silica_eV": -0.851, "slab_gap_eV": 4.233, "highest_filled_state_shares": {"O": 0.96, "Si": 0.02, "Hf": 0.0, "Zr": 0.02, "Ta": 0.0}, "lowest_empty_state_shares": {"O": 0.38, "Si": 0.0, "Hf": 0.09, "Zr": 0.11, "Ta": 0.41}, "threshold_shift_V": -0.953, "largest_force_left_eV_per_angstrom": 0.1, "dopants": {"Ta": {"effective_coordination_number": 4.83, "oxygen_bond_angstrom": 1.922, "share_of_its_oxygens_on_Si": 0.22, "share_of_its_oxygens_on_Hf": 0.41}, "Zr": {"effective_coordination_number": 4.92, "oxygen_bond_angstrom": 2.06, "share_of_its_oxygens_on_Si": 0.41, "share_of_its_oxygens_on_Hf": 0.24}}, "Si_O_Si_bridges": 39, "oxygens_on_one_Si": 17, "O_O_bonds": 0}, "structure_from_the_learned_potentials": {"cell_angstrom": [10.5, 10.5, 31.0], "elements": "O O Si O O O O O O Si Si O Si Si Si O O O Si O O O Si O O O Si Si O O Si O O O Si O Si O O Si O O O O O Si O Si O Si Si O O Si Si Si O O O O O Si O O O O Si Si O O O O Hf Hf O Hf O O Hf O Hf O O Hf Hf O Hf O Hf O O O O O O Hf O O O O O Hf O Hf O O Hf Hf O O Hf O O O O O O O O O Hf O O O O Hf O O Hf Hf Hf O O Hf O Hf Hf O O O O O Hf O O Zr O O O O Zr Zr O O O Ta Ta O O O Ta Zr O Zr O O O O O O Ta O O Ta O O O Ta O Zr O O O", "tags": "100001000111110101000100000111101001000111011101100111001001000100101010111212121111222121222211111122111121212122212122121122121111222222221122111111111111111111111111111111111111111", "positions_angstrom": [[5.469, 3.79, 10.126], [2.27, 1.735, 8.394], [4.449, 5.534, 6.196], [8.019, 7.15, 5.203], [8.524, 3.012, 6.428], [10.126, 5.655, 10.467], [5.318, 6.712, 5.455], [0.569, 9.319, 8.643], [6.514, 10.289, 7.694], [3.625, 0.152, 10.15], [9.881, 10.309, 14.606], [5.925, 8.814, 9.826], [1.488, 2.077, 9.801], [7.147, 8.08, 17.226], [6.81, 8.898, 8.511], [8.169, 4.283, 16.197], [5.598, 1.404, 5.83], [8.344, 9.032, 9.111], [6.651, 0.181, 6.095], [6.735, 7.722, 7.401], [9.37, 0.597, 7.847], [4.897, 4.684, 12.636], [8.494, 4.187, 7.54], [1.124, 5.967, 8.319], [9.398, 8.479, 6.894], [2.342, 7.92, 7.172], [1.857, 1.486, 6.806], [9.048, 2.613, 10.146], [4.966, 1.073, 9.925], [0.37, 3.429, 16.619], [5.735, 6.081, 12.727], [7.057, 4.287, 8.241], [2.264, 7.324, 14.031], [2.818, 5.676, 6.102], [5.484, 4.293, 8.585], [10.394, 7.017, 15.35], [4.62, 2.615, 6.328], [8.17, 0.663, 5.659], [8.886, 5.684, 7.124], [5.346, 8.68, 11.359], [6.067, 9.334, 12.654], [5.318, 7.058, 11.486], [1.88, 10.378, 6.574], [3.92, 9.488, 11.238], [10.407, 1.687, 10.072], [0.467, 4.921, 9.387], [4.791, 5.529, 7.791], [0.634, 7.621, 14.042], [5.744, 2.155, 12.126], [1.972, 9.331, 7.807], [1.638, 6.504, 6.852], [7.345, 5.832, 12.796], [4.802, 9.889, 16.356], [3.579, 6.739, 14.75], [9.27, 1.555, 6.524], [6.573, 7.714, 5.781], [0.475, 9.241, 14.086], [0.367, 1.914, 6.247], [4.869, 4.063, 5.596], [7.531, 2.007, 9.976], [4.868, 2.918, 7.93], [9.285, 6.987, 6.242], [3.149, 9.836, 8.799], [3.349, 5.212, 15.318], [9.59, 3.572, 8.568], [6.321, 9.27, 5.309], [5.944, 2.238, 10.522], [9.541, 9.507, 8.15], [2.449, 1.175, 10.75], [3.066, 2.214, 6.008], [1.479, 3.733, 9.836], [0.346, 6.641, 5.85], [4.932, 4.42, 21.61], [8.414, 4.344, 21.686], [10.109, 0.167, 22.052], [3.094, 0.704, 24.26], [6.565, 0.502, 22.144], [8.344, 9.796, 23.781], [4.673, 9.853, 21.596], [6.593, 7.391, 25.794], [10.074, 1.569, 20.386], [7.129, 2.046, 18.262], [1.527, 5.651, 17.164], [6.721, 1.911, 20.428], [10.094, 5.952, 24.271], [3.09, 4.578, 25.744], [8.347, 3.287, 25.367], [8.151, 5.621, 20.111], [4.845, 8.539, 25.365], [3.232, 3.189, 21.26], [1.345, 7.068, 23.978], [4.842, 1.823, 23.974], [4.844, 7.07, 23.976], [3.092, 9.828, 25.728], [3.173, 8.413, 22.164], [8.121, 9.64, 21.696], [4.689, 2.419, 17.282], [8.544, 2.931, 20.224], [10.321, 3.001, 21.905], [1.423, 5.424, 20.075], [10.092, 7.39, 25.794], [3.094, 5.951, 24.271], [0.941, 10.399, 19.817], [1.468, 4.141, 21.658], [4.854, 6.065, 20.411], [10.076, 5.652, 21.998], [6.593, 5.954, 24.268], [3.681, 2.238, 19.344], [10.098, 2.138, 25.787], [3.311, 0.549, 18.174], [8.344, 8.542, 25.366], [6.633, 3.222, 21.97], [8.349, 4.546, 23.788], [1.348, 1.822, 23.969], [1.339, 9.794, 23.78], [1.05, 7.846, 20.883], [6.596, 9.834, 25.737], [3.052, 5.597, 22.169], [4.849, 9.795, 23.782], [10.099, 4.58, 25.745], [1.511, 9.63, 21.702], [3.094, 2.134, 25.794], [6.67, 5.755, 22.14], [3.861, 8.91, 19.936], [4.84, 4.544, 23.788], [4.843, 3.287, 25.369], [8.21, 6.887, 17.292], [6.594, 4.581, 25.739], [2.971, 7.032, 20.644], [6.669, 6.961, 20.303], [10.046, 6.659, 20.052], [5.33, 3.365, 19.818], [8.342, 7.071, 23.976], [10.096, 0.703, 24.261], [6.594, 2.141, 25.79], [1.344, 8.538, 25.365], [6.594, 0.705, 24.262], [3.096, 7.388, 25.797], [10.093, 9.832, 25.736], [8.345, 1.822, 23.974], [10.271, 8.156, 18.557], [8.261, 0.422, 20.197], [1.347, 3.287, 25.367], [1.344, 4.543, 23.786], [4.8, 1.154, 14.516], [9.559, 5.646, 16.475], [2.77, 2.974, 13.585], [2.163, 1.56, 15.819], [9.948, 5.179, 18.517], [5.996, 7.806, 18.386], [6.444, 3.566, 16.754], [3.89, 8.866, 17.889], [9.834, 10.187, 16.303], [4.972, 0.849, 20.181], [3.234, 6.955, 18.588], [0.424, 9.748, 18.001], [4.651, 3.002, 13.489], [10.398, 6.974, 12.77], [7.342, 1.123, 15.819], [8.638, 7.995, 20.736], [3.542, 5.617, 17.231], [6.466, 10.008, 14.511], [10.261, 4.381, 13.962], [9.314, 5.326, 12.441], [9.9, 1.12, 18.268], [2.982, 0.486, 22.09], [3.834, 7.398, 16.244], [10.363, 1.313, 14.225], [6.784, 8.43, 15.702], [5.657, 3.563, 14.941], [3.87, 1.082, 16.282], [7.716, 9.515, 17.879], [3.014, 3.979, 18.288], [1.029, 4.14, 18.224], [5.363, 5.113, 17.393], [6.306, 8.572, 21.456], [8.4, 10.034, 14.049], [8.18, 0.735, 17.413], [9.04, 3.532, 11.418], [0.966, 2.859, 14.641], [1.95, 9.163, 17.222], [4.984, 6.855, 13.975], [1.21, 2.732, 19.651]]}, "structure_after_r2SCAN": {"cell_angstrom": [10.5, 10.5, 31.0], "elements": "O O Si O O O O O O Si Si O Si Si Si O O O Si O O O Si O O O Si Si O O Si O O O Si O Si O O Si O O O O O Si O Si O Si Si O O Si Si Si O O O O O Si O O O O Si Si O O O O Hf Hf O Hf O O Hf O Hf O O Hf Hf O Hf O Hf O O O O O O Hf O O O O O Hf O Hf O O Hf Hf O O Hf O O O O O O O O O Hf O O O O Hf O O Hf Hf Hf O O Hf O Hf Hf O O O O O Hf O O Zr O O O O Zr Zr O O O Ta Ta O O O Ta Zr O Zr O O O O O O Ta O O Ta O O O Ta O Zr O O O", "tags": "100001000111110101000100000111101001000111011101100111001001000100101010111212121111222121222211111122111121212122212122121122121111222222221122111111111111111111111111111111111111111", "positions_angstrom": [[5.478, 3.774, 10.116], [2.27, 1.735, 8.394], [4.449, 5.534, 6.196], [8.019, 7.15, 5.203], [8.524, 3.012, 6.428], [10.094, 5.666, 10.395], [5.318, 6.712, 5.455], [0.569, 9.319, 8.643], [6.514, 10.289, 7.694], [3.638, 0.141, 10.152], [10.038, 10.31, 14.478], [5.9, 8.83, 9.795], [1.495, 2.064, 9.803], [7.344, 8.095, 17.129], [6.81, 8.898, 8.511], [8.318, 4.347, 16.095], [5.598, 1.404, 5.83], [8.342, 9.029, 9.109], [6.651, 0.181, 6.095], [6.735, 7.722, 7.401], [9.37, 0.597, 7.847], [5.05, 4.698, 12.572], [8.494, 4.187, 7.54], [1.124, 5.967, 8.319], [9.398, 8.479, 6.894], [2.342, 7.92, 7.172], [1.857, 1.486, 6.806], [9.065, 2.603, 10.129], [4.975, 1.066, 9.915], [0.498, 3.446, 16.491], [5.86, 6.103, 12.667], [7.057, 4.287, 8.241], [2.414, 7.322, 13.902], [2.818, 5.676, 6.102], [5.484, 4.293, 8.585], [10.544, 7.024, 15.22], [4.62, 2.615, 6.328], [8.17, 0.663, 5.659], [8.886, 5.684, 7.124], [5.373, 8.683, 11.339], [6.146, 9.343, 12.59], [5.384, 7.06, 11.432], [1.88, 10.378, 6.574], [3.942, 9.485, 11.247], [10.419, 1.672, 10.056], [0.467, 4.902, 9.366], [4.791, 5.529, 7.791], [0.783, 7.62, 13.91], [5.888, 2.138, 12.081], [1.972, 9.331, 7.807], [1.638, 6.504, 6.852], [7.467, 5.891, 12.732], [4.992, 9.895, 16.251], [3.717, 6.755, 14.651], [9.27, 1.555, 6.524], [6.573, 7.714, 5.781], [0.625, 9.241, 13.942], [0.367, 1.914, 6.247], [4.869, 4.063, 5.596], [7.556, 2.004, 9.906], [4.868, 2.918, 7.93], [9.285, 6.987, 6.242], [3.149, 9.836, 8.799], [3.51, 5.219, 15.206], [9.59, 3.572, 8.568], [6.321, 9.27, 5.309], [5.984, 2.223, 10.475], [9.541, 9.507, 8.15], [2.46, 1.162, 10.745], [3.066, 2.214, 6.008], [1.476, 3.725, 9.841], [0.346, 6.641, 5.85], [5.123, 4.408, 21.48], [8.6, 4.333, 21.558], [10.295, 0.146, 21.925], [3.283, 0.668, 24.126], [6.762, 0.484, 22.009], [8.533, 9.76, 23.647], [4.867, 9.838, 21.459], [6.782, 7.355, 25.66], [10.264, 1.554, 20.271], [7.331, 2.057, 18.152], [1.686, 5.637, 17.049], [6.916, 1.904, 20.309], [10.282, 5.916, 24.137], [3.279, 4.542, 25.611], [8.536, 3.251, 25.234], [8.335, 5.608, 19.988], [5.034, 8.503, 25.231], [3.428, 3.177, 21.13], [1.534, 7.032, 23.845], [5.031, 1.787, 23.84], [5.033, 7.034, 23.842], [3.281, 9.792, 25.594], [3.372, 8.391, 22.033], [8.31, 9.626, 21.554], [4.878, 2.411, 17.174], [8.738, 2.916, 20.115], [10.517, 2.976, 21.784], [1.618, 5.402, 19.933], [10.281, 7.354, 25.66], [3.283, 5.915, 24.137], [1.114, 10.371, 19.688], [1.652, 4.132, 21.524], [5.041, 6.054, 20.283], [10.276, 5.628, 21.864], [6.782, 5.918, 24.134], [3.88, 2.236, 19.234], [10.287, 2.102, 25.654], [3.489, 0.554, 18.068], [8.533, 8.506, 25.232], [6.818, 3.21, 21.849], [8.538, 4.51, 23.654], [1.537, 1.786, 23.835], [1.528, 9.758, 23.647], [1.235, 7.818, 20.779], [6.785, 9.798, 25.603], [3.236, 5.573, 22.037], [5.038, 9.759, 23.648], [10.288, 4.544, 25.611], [1.704, 9.603, 21.571], [3.283, 2.098, 25.66], [6.859, 5.744, 22.004], [4.027, 8.91, 19.81], [5.028, 4.508, 23.655], [5.032, 3.251, 25.235], [8.411, 6.909, 17.242], [6.783, 4.545, 25.605], [3.16, 7.014, 20.521], [6.858, 6.949, 20.171], [10.236, 6.655, 19.922], [5.528, 3.362, 19.692], [8.531, 7.035, 23.843], [10.285, 0.667, 24.127], [6.783, 2.104, 25.656], [1.533, 8.502, 25.232], [6.783, 0.669, 24.128], [3.285, 7.352, 25.663], [10.282, 9.796, 25.602], [8.534, 1.786, 23.84], [10.526, 8.12, 18.418], [8.456, 0.408, 20.054], [1.536, 3.25, 25.233], [1.533, 4.506, 23.652], [4.963, 1.168, 14.44], [9.75, 5.654, 16.387], [2.938, 2.976, 13.486], [2.332, 1.605, 15.738], [10.128, 5.151, 18.413], [6.158, 7.835, 18.255], [6.623, 3.576, 16.682], [4.074, 8.854, 17.772], [9.996, 10.185, 16.167], [5.168, 0.843, 20.05], [3.403, 6.956, 18.46], [0.616, 9.743, 17.862], [4.817, 3.015, 13.433], [10.559, 6.966, 12.636], [7.526, 1.123, 15.72], [8.825, 7.987, 20.585], [3.706, 5.606, 17.118], [6.63, 10.026, 14.437], [10.43, 4.379, 13.852], [9.419, 5.342, 12.39], [10.108, 1.129, 18.134], [3.172, 0.462, 21.956], [3.961, 7.409, 16.138], [10.544, 1.31, 14.107], [6.991, 8.442, 15.604], [5.834, 3.587, 14.87], [4.03, 1.078, 16.197], [7.924, 9.519, 17.796], [3.183, 3.97, 18.162], [1.199, 4.111, 18.104], [5.536, 5.133, 17.285], [6.498, 8.565, 21.3], [8.553, 10.053, 13.911], [8.38, 0.735, 17.306], [9.063, 3.529, 11.39], [1.133, 2.863, 14.538], [2.144, 9.212, 17.058], [5.143, 6.883, 13.92], [1.398, 2.717, 19.541]]}, "run_times": ["melt and quench of 2 cells with the learned potential PET-MAD, 64 runs (183 atoms): 2,191 to 5,471 s each on 4 vCPUs (AMD EPYC, Intel Xeon).", "r²SCAN relaxation, 128 runs (183 atoms): 156 to 1,100 s each on 16 vCPUs (AMD EPYC, Intel Xeon).", "HSE06 single point, 4 runs (183 atoms): 549 to 808 s each on 16 vCPUs (AMD EPYC)."]}